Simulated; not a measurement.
{"formula": "CsTlHfF6", "space_group": "P312", "property": "relaxed structure and formation energy", "method": {"name": "r²SCAN", "program": "our DFT code", "known_error": "On oxides and halides in our tests, it missed measured formation enthalpies by 0.07 eV per atom and volumes by 1% on average. Its competing phases and elements may have used any of our builds. Put on one zero, their energies agreed within 0.13 meV per atom in nine of ten, but about one magnetic run in fifty ended in another state."}, "notes": ["A learned potential took the relaxation's first steps, and DFT finished it. No distortion of lower symmetry was looked for, except any that an order of spins or orbitals brings, so the crystal may be unstable against one.", "The values with spin–orbit coupling rest on a further run, with no atom moved. All the others leave it out. In our tests on six compounds, our DFT code and VASP differed by 0.01 eV per atom on average in the coupling's effect on the formation energy.", "The hull is built from a list of measured and predicted phases of these elements, in the same method. Most of those were relaxed by a learned potential and then loosely by DFT, which in a few left the potential's cell as it was.", "In our tests the cohesive energies of 22 transition metals missed by 0.4 eV per atom on average, and a compound carries its elements' errors in proportion.", "Without spin–orbit coupling, which lowers free atoms of Tl, Pb, Bi and Po, the cohesive energy is too high.", "The formation energy is relative to bcc Cs, hcp Tl, hcp Hf and F₂ molecules.", "Our list of phases has no other structure of this formula, so none was compared.", "The gap of a halide in r²SCAN is typically 25 to 35% too narrow, by our tests.", "With spin–orbit coupling a gap in r²SCAN is usually too narrow, so it needn't be nearer the real one than the gap without."], "structure": {"cell": {"a": 6.631, "c": 5.589}, "sites": [["Cs", "1a", 0, 0, 0], ["Tl", "1d", "1/3", "2/3", 0.5], ["Hf", "1f", "2/3", "1/3", 0.5], ["F", "6l", 0.4174, 0.0812, 0.7015]], "relaxed_in": "r²SCAN", "before_relaxation": {"source": "a calculated one from the Alexandria database", "space_group": "P312", "cell": {"a": 6.713, "c": 5.542}, "sites": [["Cs", "1a", 0, 0, 0], ["Tl", "1d", "1/3", "2/3", 0.5], ["Hf", "1f", "2/3", "1/3", 0.5], ["F", "6l", 0.4191, 0.0828, 0.7036]]}}, "values": {"formation_energy_eV_per_atom": -3.399, "energy_above_hull_meV_per_atom": 47, "cohesive_energy_eV_per_atom": 5.0, "band_gap_eV": 5.51, "gap_is_direct": false, "least_direct_gap_eV": 5.69, "density_g_per_cm3": 4.91, "volume_Å3_per_atom": 23.65, "magnetic_order": "none", "formation_energy_with_spin_orbit_eV_per_atom": -3.376, "band_gap_with_spin_orbit_eV": 5.27, "least_direct_gap_with_spin_orbit_eV": 5.4, "dimensions_of_bonding": 3, "is_polar": false, "nearest_neighbours_Å": {"Hf–F": 2.01, "Tl–F": 2.76, "Cs–F": 3.04}, "neighbours": {"Cs": "6 F at 3.04 Å [CsF₆ octahedron, angles 76 to 101°]", "Tl": "6 F at 2.76 Å", "Hf": "6 F at 2.01 Å [HfF₆ octahedron]", "F": "1 Hf at 2.01 Å, 1 Tl at 2.76 Å and 1 Cs at 3.04 Å"}, "shortest_distances_of_other_pairs_Å": {"Tl–Hf": 3.83}, "lowest_mixture_of_other_formulas": [{"formula": "Cs2HfF6", "space_group": "P-3m1", "share_of_atoms": 0.5, "formation_energy_eV_per_atom": -3.718, "structure_is_from": "the Materials Project"}, {"formula": "Tl2HfF6", "space_group": "C2/c", "share_of_atoms": 0.5, "formation_energy_eV_per_atom": -3.176, "structure_is_by_analogy": true}], "energy_above_that_mixture_meV_per_atom": 47}, "notes_on_the_results": {"notes": ["Through its 6 F, Tl shares edges with 3 Hf. Through its 6 F, Hf shares edges with 3 Tl. That count leaves out Cs.", "No moments survive from a start with parallel spins.", "The band gap is indirect, from a point near k = (0.33, 0.33, 0.43) to A. The least direct gap lies at A. Here k is in the reciprocal axes of the conventional cell."]}, "run_times": {"relaxation_and_ground_state": ["The learned potential PET-MAD, first guess at the structure, which DFT may not use (9 atoms): 6 s on 4 vCPUs (AMD EPYC).", "Our DFT code, r²SCAN single point, 2 runs (9 atoms): 5 s (36 k-points) and 8 s (4×4×4 k-mesh, spin-polarised) on 4 vCPUs (AMD EPYC).", "Our DFT code, r²SCAN relaxation (9 atoms, 4×4×4 k-mesh, 7 steps): 26 s on 4 vCPUs (Intel Xeon).", "Our DFT code, r²SCAN relaxation (9 atoms, 252 k-points, 2 steps): 13 s on 16 vCPUs (Intel Xeon).", "Our DFT code, r²SCAN single point with band energies, 3 runs (9 atoms, 4×4×4 k-mesh): from 8 s (bands at 22 k-points) to 14 s (bands at 57 k-points) on 4 vCPUs (AMD EPYC), summing to 30 s.", "Our DFT code, r²SCAN+SOC single point with band energies (9 atoms, 36 k-points, bands at 11 k-points): 17 s on 4 vCPUs (AMD EPYC).", "Our DFT code, r²SCAN+SOC single point with band energies (9 atoms, 36 k-points, with a search for the band edges over many further k-points): 10 s on 16 vCPUs (Intel Xeon).", "Together these used 12 vCPU-minutes."]}}